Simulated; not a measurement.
{"formula": "Au2BiSb2", "space_group": "R-3m", "property": "plasma frequency and Fermi velocity", "method": {"name": "r²SCAN+rVV10", "program": "The DFT code and BoltzTraP2 26.3.1", "known_error": "In our tests on 28 metals, its plasma frequencies missed the measured ones by 13% in the median and were mostly too high, most of all in the magnets Fe and FeSn, at 1.7 and 2.6 times the measured."}, "notes": ["BoltzTraP2 interpolated the bands from 438 irreducible k-points. The sums over the Fermi surface are at 300 K, without spin–orbit coupling. The plasma frequency is Drude's, unscreened. All electrons are taken to have one mean free path λ, which isn't calculated. Correlations that make electrons heavier are left out."], "structure": {"cell": {"a": 4.409, "c": 24.145}, "sites": [["Au", "6c", 0, 0, 0.2624], ["Bi", "3a", 0, 0, 0], ["Sb", "6c", 0, 0, 0.441]], "relaxed_in": "r²SCAN+rVV10", "starting_structure": "a calculated one from the Alexandria database"}, "values": {"plasma_frequency_eV": 5.58, "rms_fermi_velocity_1e5_m_per_s": 8.44, "resistivity_times_mean_free_path_1e-16_ohm_m2": 14.2, "lowest_plasma_frequency_eV": 5.3, "highest_plasma_frequency_eV": 5.72, "resistivity_times_mean_free_path_along_best_axis_1e-16_ohm_m2": 13.8, "resistivity_times_mean_free_path_along_worst_axis_1e-16_ohm_m2": 14.9}, "ground_state": {"method": "r²SCAN+rVV10", "program": "dft", "energy_above_hull_meV_per_atom": 60, "magnetic_order": "none"}, "notes_on_the_results": {"notes": ["The plasma frequency is 5.72 eV in the ab plane and 5.30 along c, with a root mean square of 5.58. On their own k-mesh, these sums have 0.45 states per eV and atom at the Fermi level.", "The resistivity times λ is 13.8 × 10⁻¹⁶ Ω m² in the ab plane and 14.9 along c, with a harmonic mean of 14.2."]}, "run_times": {"this_property": ["r²SCAN+rVV10 single point with band energies, 2 runs (5 atoms, 392 k-points): 12 s (bands at 66 k-points) and 17 s (bands at 169 k-points) on 4 vCPUs (AMD EPYC).", "r²SCAN+rVV10 single point with band energies, 3 runs (5 atoms, 392 k-points): from 6 s to 12 s (both of those: bands at 320 k-points) on 16 vCPUs (AMD EPYC), summing to 27 s.", "BoltzTraP2, band interpolation and Boltzmann transport, 3 runs (5 atoms, 6 bands): from 13 s (66 irreducible k-points) to 15 s (438 irreducible k-points) on 4 vCPUs (Intel Xeon), summing to 41 s.", "Together these used 12 vCPU-minutes."]}}